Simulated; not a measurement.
{"formula": "ZnCo2F6", "space_group": "P-31m", "property": "electric field gradients and quadrupole couplings", "method": {"name": "r²SCAN+U (U = 2.3 eV on Co)", "program": "dft", "known_error": "In our tests on 74 crystals, none a known magnet or with a U, 83 quadrupole couplings lay typically 10% from the measured ones, but small ones can be far off, and in four salts with nearly degenerate d orbitals Fe's Mössbauer splittings were mostly 1.6 to 3 times too large."}, "notes": ["The gradients are for atoms at rest. Vzz is the tensor's principal value of largest size. A coupling is the size of eQVzz/h, for the isotope's tabulated quadrupole moment Q (Stone, IAEA, INDC(NDS)-0833, 2021).", "The gradients are those of the magnetic state, whose order, uneven filling of the orbitals or slight distortion can give a site a gradient or an asymmetry that the structure's symmetry forbids. Where it makes a site's atoms differ, the largest is given. An NQR line leaves out the hyperfine field of that order, which would split it.", "The remaining notes are on the crystal's structure and ground state.", "In our tests on five chlorides and bromides, the gap in r²SCAN with a U was up to 1.5 eV too narrow. We have tested no fluoride, whose gap may be several eV too narrow.", "r²SCAN+U can choose the wrong magnetic order, or give one to a crystal that really has none."], "caution": "The crystal's structure or ground state is in some doubt; see the notes after the results.", "structure": {"cell": {"a": 5.189, "c": 4.392}, "sites": [["Zn", "1a", 0, 0, 0], ["Co", "2d", "1/3", "2/3", 0.5], ["F", "6k", 0.3304, 0, 0.2562]], "relaxed_in": "r²SCAN+U (U = 2.3 eV on Co)", "starting_structure": "a calculated one from the Alexandria database"}, "values": {"sites": {"Zn": {"Vzz_1e21_V_per_m2": 0.7, "asymmetry": 0.0, "isotope": "67Zn", "quadrupole_coupling_size_MHz": 2.07, "highest_NQR_line_MHz": 0.62}, "Co": {"Vzz_1e21_V_per_m2": 9.78, "asymmetry": 0.0, "Vzz_axis": "along c", "isotope": "59Co", "quadrupole_coupling_size_MHz": 99.4, "highest_NQR_line_MHz": 21.3}, "F": {"Vzz_1e21_V_per_m2": -8.19, "asymmetry": 0.74}}}, "ground_state": {"method": "r²SCAN+U", "program": "dft", "energy_above_hull_meV_per_atom": 34, "magnetic_order": "antiferromagnetic"}, "notes_on_the_results": {"notes": ["By Löwdin's projections, Co's d orbitals hold 7.19 electrons, and dxy + dx²−y² − (dxz + dyz)/2 − dz² is +0.32, with z along the axis of Vzz. These counts move charge from anions to cations, so they compare only between sites with like neighbours, and to about 0.03 electron. A positive imbalance makes Vzz more positive, but uneven p orbitals, which aren't counted, often outweigh it.", "The remaining notes are on the crystal's structure and ground state.", "The electrons with a U may settle in several states, and this is the lowest that a search found in this cell."]}, "run_times": {"this_property": ["r²SCAN+U single point with electric field gradients (18 atoms, 245 k-points, spin-polarised): 14 s on 16 vCPUs (AMD EPYC).", "r²SCAN+U single point (18 atoms, 245 k-points, spin-polarised): 22 s on 16 vCPUs (AMD EPYC).", "Together these used 9.6 vCPU-minutes."]}}